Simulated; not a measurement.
{"formula": "Ba5As2O2", "space_group": "Ima2", "property": "dielectric response", "method": {"name": "r²SCAN perturbation theory for the field, and r²SCAN+rVV10 finite displacements for the vibrations, at 0 K", "program": "dft", "known_error": "In our tests against measurements, in r²SCAN, electronic permittivities of main-group and closed-shell compounds were typically 4% too high (65 crystals), and static ones from 20 to 40 were 16% off (20, mostly measured at room temperature)."}, "notes": ["In our tests on crystals that have gaps under 1.5 eV and no Pb or Bi, the electronic permittivity was up to 40% off.", "The indices and the reflectance, at normal incidence, hold well below the gap and above the vibrations, and the polarisability is by Clausius and Mossotti's relation. A single permittivity is a mean over directions, and the single index and the reflectance follow from the mean electronic permittivity. The principal indices are listed lowest first, and the birefringence is their spread.", "Tensors have x along a and y in the plane of a and b, and a Born tensor is that of the atom at its site's listed position, with a row for each direction of the field. An element's sites are numbered in the structure's order.", "The listed frequencies are harmonic, at Γ and transverse, with each degenerate set given once. Stability away from Γ wasn't calculated.", "The static permittivity is for a cell that keeps its shape, so it leaves out any part from a piezoelectric strain.", "The remaining notes are on the crystal's structure and ground state.", "The gap in r²SCAN+rVV10 is typically 20 to 30% too narrow, by our tests."], "caution": "Some of these results are doubtful; see the notes after them.", "structure": {"cell": {"a": 20.949, "b": 7.514, "c": 7.258}, "sites": [["Ba", "4b", 0.25, 0.1224, 0], ["Ba", "8c", 0.0109, 0.2456, 0.1398], ["Ba", "8c", 0.1413, 0.5526, 0.9161], ["As", "8c", 0.1092, 0.5158, 0.3832], ["O", "4a", 0, 0, 0.3949], ["O", "4b", 0.25, 0.0694, 0.3518]], "relaxed_in": "r²SCAN+rVV10", "starting_structure": "a calculated one from the Open Quantum Materials Database"}, "values": {"static_permittivity": 22.3, "electronic_permittivity": 6.56, "ionic_permittivity": 15.7, "refractive_index": 2.56, "principal_refractive_indices": [2.532, 2.551, 2.599], "birefringence": 0.067, "reflectance_below_the_gap": 0.192, "electronic_polarisability_Å3_per_formula_unit": 44.3, "static_permittivity_tensor": [[28.0, 0, 0], [0, 18.5, 0], [0, 0, 20.4]], "electronic_permittivity_tensor": [[6.41, 0, 0], [0, 6.75, 0], [0, 0, 6.51]], "born_charges_e": [{"site": "Ba1", "mean": 2.37, "tensor": [[2.75, 0, 0], [0, 2.08, -0.31], [0, -0.3, 2.29]]}, {"site": "Ba2", "mean": 2.51, "tensor": [[1.91, 0.01, 0.02], [0.04, 2.91, 0.02], [0.02, 0.12, 2.73]]}, {"site": "Ba3", "mean": 2.49, "tensor": [[2.7, -0.55, -0.23], [-0.65, 2.42, 0.07], [-0.16, 0.01, 2.33]]}, {"site": "As", "mean": -3.34, "tensor": [[-3.16, -0.07, -0.02], [-0.04, -3.48, 0.02], [-0.08, -0.07, -3.39]]}, {"site": "O1", "mean": -2.85, "tensor": [[-1.96, 0.03, 0], [-0.05, -3.31, 0], [0, 0, -3.27]]}, {"site": "O2", "mean": -2.84, "tensor": [[-3.68, 0, 0], [0, -2.48, 0.17], [0, -0.04, -2.36]]}], "infrared_active_frequencies_cm-1": [27, 43, 45, 49, 52, 55, 57, 67, 72, 72, 74, 79, 81, 89, 89, 90, 100, 101, 102, 103, 110, 112, 114, 114, 118, 130, 132, 134, 137, 152, 157, 225, 227, 233, 260, 291, 315, 359, 371], "permittivity_that_each_adds": [0.1, 0.19, 0.0, 0.03, 0.1, 0.81, 3.32, 0.01, 0.21, 0.06, 0.02, 0.16, 0.0, 0.29, 2.79, 0.05, 0.16, 0.46, 0.71, 0.0, 0.13, 1.22, 0.0, 0.01, 0.19, 0.0, 0.68, 0.4, 1.26, 0.0, 0.01, 0.6, 1.03, 0.05, 0.26, 0.06, 0.12, 0.27, 0.0], "other_optical_frequencies_cm-1": [50, 54, 60, 72, 83, 101, 108, 121, 140, 166, 337, 358], "highest_polar_longitudinal_frequency_cm-1": 386}, "ground_state": {"method": "r²SCAN+rVV10", "program": "dft", "energy_above_hull_meV_per_atom": 21, "magnetic_order": "none"}, "notes_on_the_results": {"notes": ["The least direct gap is only 1.41 eV in r²SCAN+rVV10, whose gaps are usually too narrow, so the electronic permittivity and the figures that grow with it may be too large. In our tests r²SCAN's ε∞ was 7% above measurement in GaAs, but 29% in Cu₂O, whose band edge has d states.", "Of the 15.7 that the ions add to the mean permittivity, 3.32 comes from the vibration at 57 cm⁻¹ (kinetic energy 54% Ba and 45% O), 2.79 from that at 89 cm⁻¹ (72% As and 27% Ba) and 1.26 from that at 137 cm⁻¹ (49% Ba and 46% As). The lowest vibration that adds 0.1 or more is at 43 cm⁻¹ (89% Ba), and adds 0.19. The polar vibrations' mean frequency, weighted by what each adds and taken over inverse squares, is 82 cm⁻¹. That leaves out those under 43 cm⁻¹, which together add only 0.10.", "The lowest optical vibration's kinetic energy is 96% Ba, and the highest one's 99% O."]}, "run_times": {"this_property": ["r²SCAN+rVV10 finite-difference Γ-point phonons with their ground state (18 atoms, 36 k-points): 4.3 min on 16 vCPUs (Intel Xeon).", "r²SCAN DFPT permittivity and Born charges with their ground state (18 atoms, 36 k-points, 144-point k-mesh for the density and further k-points of its own for the field's response): 4.3 min on 16 vCPUs (Intel Xeon).", "Together these used 2.3 vCPU-hours."]}}